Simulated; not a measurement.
{"formula": "Ca2YVO6", "space_group": "P2_1/c", "property": "dielectric response", "method": {"name": "r²SCAN perturbation theory, at 0 K", "program": "dft", "known_error": "In our tests against measurements, in r²SCAN, electronic permittivities over 5, in transition metals' compounds, were typically 16% too high (12 crystals), and static ones over 40 were from 6 to 130% too high, the largest worst (8, mostly measured at room temperature)."}, "notes": ["The indices and the reflectance, at normal incidence, hold well below the gap and above the vibrations, and the polarisability is by Clausius and Mossotti's relation. A single permittivity is a mean over directions, and the single index and the reflectance follow from the mean electronic permittivity. The principal indices are listed lowest first, and the birefringence is their spread.", "Tensors have x along a and y in the plane of a and b, and a Born tensor is that of the atom at its site's listed position, with a row for each direction of the field. An element's sites are numbered in the structure's order.", "The listed frequencies are harmonic, at Γ and transverse, with each degenerate set given once. Stability away from Γ wasn't calculated.", "The remaining notes are on the crystal's structure and ground state.", "In our tests on thirteen oxides of pentavalent V, the gap in r²SCAN was from 13% narrower than the measured one to 30% wider, and more often wider."], "values": {"static_permittivity": 96.3, "electronic_permittivity": 5.34, "ionic_permittivity": 91.0, "refractive_index": 2.31, "principal_refractive_indices": [2.28, 2.318, 2.332], "birefringence": 0.052, "reflectance_below_the_gap": 0.157, "electronic_polarisability_Å3_per_formula_unit": 17.3, "static_permittivity_tensor": [[80.4, 0, 25.8], [0, 86.1, 0], [25.8, 0, 123]], "electronic_permittivity_tensor": [[5.26, 0, -0.08], [0, 5.44, 0], [-0.08, 0, 5.31]], "born_charges_e": [{"site": "Ca", "mean": 2.43, "tensor": [[2.47, -0.14, -0.15], [-0.2, 2.44, 0.11], [0.06, 0.26, 2.37]]}, {"site": "Y", "mean": 4.91, "tensor": [[4.8, -0.58, 0.84], [0.46, 5.07, 0.08], [-0.68, 0.35, 4.86]]}, {"site": "V", "mean": 7.46, "tensor": [[7.41, -0.47, -0.57], [0.09, 7.57, -0.09], [0.23, -0.14, 7.4]]}, {"site": "O1", "mean": -2.87, "tensor": [[-2.07, 0.02, -0.56], [-0.13, -1.79, 0.25], [-0.53, 0.22, -4.75]]}, {"site": "O2", "mean": -2.87, "tensor": [[-3.63, 1.49, 0.3], [1.46, -3.12, -0.18], [0.35, -0.16, -1.84]]}, {"site": "O3", "mean": -2.88, "tensor": [[-2.87, -1.42, 0.28], [-1.49, -3.85, 0.46], [0.33, 0.52, -1.9]]}], "infrared_active_frequencies_cm-1": [65, 97, 105, 111, 122, 132, 144, 161, 166, 179, 196, 201, 216, 254, 262, 268, 285, 291, 296, 319, 334, 350, 351, 373, 429, 441, 462, 476, 485, 493, 501, 518, 531], "permittivity_that_each_adds": [30.2, 5.7, 0.71, 5.22, 1.15, 13.4, 6.77, 1.11, 10.3, 5.62, 0.6, 0.69, 0.06, 0.77, 0.74, 0.27, 1.99, 0.85, 0.51, 0.49, 0.89, 0.29, 1.54, 0.01, 0.07, 0.1, 0.02, 0.02, 0.11, 0.34, 0.18, 0.27, 0.0], "other_optical_frequencies_cm-1": [150, 153, 160, 194, 196, 216, 222, 248, 252, 257, 305, 316, 400, 404, 453, 456, 460, 479, 486, 492, 504, 658, 746, 759], "highest_polar_longitudinal_frequency_cm-1": 718}, "structure": {"cell": {"a": 5.474, "b": 5.692, "c": 9.544, "beta": 124.45}, "sites": [["Ca", "4e", 0.264, 0.0557, 0.7481], ["Y", "2a", 0, 0, 0], ["V", "2d", 0.5, 0, 0.5], ["O", "4e", 0.1702, 0.0392, 0.2732], ["O", "4e", 0.2727, 0.6815, 0.05], ["O", "4e", 0.3837, 0.2238, 0.0601]], "relaxed_in": "r²SCAN", "starting_structure": "a guess, made by putting other elements into a known structure and scaling its cell"}, "ground_state": {"method": "r²SCAN", "program": "dft", "energy_above_hull_meV_per_atom": 111, "magnetic_order": "none"}, "notes_on_the_results": {"notes": ["Of the 91.0 that the ions add to the mean permittivity, 30.2 comes from the vibration at 65 cm⁻¹ (kinetic energy 45% Ca and 42% O), 13.4 from that at 132 cm⁻¹ (65% O and 24% Y) and 10.3 from that at 166 cm⁻¹ (43% O, 30% Y, 14% V and 13% Ca). The polar vibrations' mean frequency, weighted by what each adds and taken over inverse squares, is 95 cm⁻¹.", "The lowest optical vibration's kinetic energy is 45% Ca and 42% O, and the highest one's 100% O.", "The structure's symmetry forbids piezoelectricity."]}, "run_times": {"this_property": ["r²SCAN DFPT Γ-point phonons, permittivity and Born charges with their ground state (20 atoms, 75 k-points, further k-points of its own for the field's response): 1.9 min on 16 vCPUs (Intel Xeon).", "r²SCAN DFPT Γ-point phonons with their ground state (20 atoms, 240 k-points): 3.5 min on 16 vCPUs (Intel Xeon).", "Together these used 87 vCPU-minutes."]}}